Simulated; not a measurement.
{"formula": "AgCu3Co4O12", "space_group": "Im-3", "property": "optical response and colour of a metal", "method": {"name": "r²SCAN+U (U = 3 eV on Cu and 2.3 eV on Co)", "program": "dft", "known_error": "In our tests on 21 metals, its reflectance near 633 nm missed the measured one by 4 percentage points in the median, but by 19 to 28 in copper, TiN and AuAl₂, and in an earlier test by 38 in VN."}, "notes": ["The spectrum is that of independent particles, without local fields or spin–orbit coupling. The free electrons' damping isn't calculated, but taken as 0.1 eV. The transitions between bands are smeared by 0.1 eV, and their lifetimes, which would smooth peaks and dips, are left out.", "A reflectance is a flat surface's at normal incidence, and the colour is that of its mirror reflection in daylight. They and ε are means over polarisations. The film is free-standing and has that mean ε, and the sunlight is AM1.5G. The sphere is far smaller than the wavelength, and a value for a range is a mean over photon energy.", "These are the figures of the magnetic order that is given, and can change much with that order. The plasma energy and colour can be far off if the moments are false. Its magnetic order, with its orbitals, has less symmetry than the structure, and so adds to any difference between polarisations. Domains, or warmth, would average that part out.", "The lowest plasmon is taken as the first energy at which ε₁ rises through zero with an ε₂ under 2, or under 5 if that zero is sharp. The strongest peak of energy loss can lie far higher. Over 8 eV ε₁ often grazes zero, so the plasmon can be many eV wide, and another zero could have counted. Its energy hasn't been tested against measurement.", "The remaining notes are on the crystal's structure and ground state.", "r²SCAN+U can choose the wrong magnetic order, or give one to a crystal that really has none."], "caution": "The crystal's structure or ground state is in some doubt; see the notes after the results.", "structure": {"cell": {"a": 7.095}, "sites": [["Ag", "2a", 0, 0, 0], ["Cu", "6b", 0, 0.5, 0.5], ["Co", "8c", 0.25, 0.25, 0.25], ["O", "24g", 0, 0.1774, 0.3114]], "relaxed_in": "r²SCAN+U (U = 3 eV on Cu and 2.3 eV on Co)", "starting_structure": "a calculated one from the Alexandria database"}, "values": {"unscreened_plasma_energy_of_free_electrons_eV": 1.62, "lowest_plasmon_eV": 8.29, "interband_onset_eV": null, "reflectance_percent": {"450 nm": 40, "550 nm": 36, "633 nm": 31, "650 nm": 31}, "permittivity_at_633_nm": {"ε1": 11, "ε2": 5.1}, "interband_ε2": {"0.5 eV": 3.9, "0.75 eV": 3.4, "1 eV": 4.9, "1.25 eV": 5.3, "1.5 eV": 4.8, "2 eV": 5.1, "3 eV": 9.7, "5 eV": 5.7}, "colour_CIELAB": {"L*": 67, "a*": -5, "b*": -4, "C*": 6}, "sunlight_absorbed_by_an_opaque_piece_percent": 68, "daylight_through_a_10_nm_film_percent": 41, "width_of_hyperbolic_range_eV": null, "absorption_of_a_small_sphere_in_water_um2_per_um3": {"400 to 700 nm": 11, "700 to 1350 nm": 4.1}, "mean_interband_ε2_from_800_to_2500_nm": 4.5}, "ground_state": {"method": "r²SCAN+U", "program": "dft", "energy_above_hull_meV_per_atom": 134, "magnetic_order": "ferromagnetic"}, "notes_on_the_results": {"notes": ["The free electrons' plasma energy is 1.62 eV (1.7 along a, 1.6 along b and 1.5 along c). The mean ε₁ first rises through zero at 0.58 eV, but with an ε₂ of 5.3 that is too damped to count as a plasmon. The lowest zero that is sharp, or has little loss, is the plasmon at 8.29 eV.", "Up to 8 eV, the mean ε₂ of the transitions between bands has local peaks of 14 at 2.6 eV and 11 at 3.9 eV. It is already over 1 at 0.3 eV, the lowest energy that is looked at, so no onset is given. A clear window, in which it stays under 1 just above the plasmon, is looked for only where the plasmon lies under 5 eV.", "Between 0.5 and 5 eV, a small sphere of it in water absorbs with its most prominent peak at 0.53 eV, where its cross-section for each volume is 9.8 μm² per μm³ and ε is −3.1 + 5.3i for the polarisation that absorbs most. By 5 eV that cross-section has risen further, to 69. The sphere's plasmon needs ε₁ near −3.5 and a small ε₂.", "From 7.38 eV to 7.60 eV, ε₁ is negative for one polarisation and positive for another, and that is the widest of several such stretches. But to count as hyperbolic it has to be larger in size than ε₂ in both, and no such range is 0.05 eV wide. Within that stretch it comes nearest at 7.47 eV, where ε is −0.09 + 2.7i along b and 0.10 + 2.6i along a.", "The order of its spins splits polarisations that the structure makes alike, so its contrast between polarisations and any hyperbolic range may owe something to that order, and aren't given as values.", "The remaining notes are on the crystal's structure and ground state.", "In its magnetic order, a distortion strains the crystal by up to 0.2% and shifts atoms by up to 0.01 Å, which is averaged out in the structure that is given.", "The crystal comes out as a metal with its U, which suits insulators: a U favours moments, and an order of charges or orbitals that would open a gap can be missed."]}, "run_times": {"this_property": ["r²SCAN+U single point with independent-particle optics (20 atoms, 500 k-points, 192 bands, k·p interpolation between the k-points, spin-polarised): 3.0 min on 16 vCPUs (Intel Xeon)."]}}